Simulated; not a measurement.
{"formula": "CoP3", "space_group": "Im-3", "property": "the elastic constants, and the bulk, shear and Young's moduli", "method": {"name": "small strains, starting from the crystal as relaxed in AM05", "program": "VASP 6.6.1", "run_in": "AM05", "as_run": ["VASP strained the relaxed crystal, in AM05."], "in_general": "The cell is strained slightly along each independent direction, its atoms are relaxed, and the elastic constants are read from the stresses, in the ground state's own method and magnetic order. The moduli are Hill's means for a dense polycrystal at 0 K. They say how a perfect crystal gives at first, and nothing of when it yields or breaks. Our DFT code, VASP or ABINIT gives the forces and stresses, and our own scripts fit the constants to them. Outside our DFT code they also relax the atoms, and they correct VASP's stress for its cutoff."}, "notes": ["VASP strained the relaxed crystal, in AM05."], "structure": {"cell": {"a": 7.627}, "sites": [["Co", "8c", 0.25, 0.25, 0.25], ["P", "24g", 0, 0.1474, 0.3475]], "relaxed_in": "AM05", "starting_structure": "a measured one from the Crystallography Open Database"}, "values": {"bulk_modulus_in_GPa": 167, "shear_modulus_in_GPa": 123, "Young's_modulus_in_GPa": 296}, "notes_on_the_results": {"notes": ["Elastic constants in GPa (atoms relaxed under strains of about 2%): C₁₁ = 344, C₁₂ = 78.5, C₄₄ = 117.", "A polycrystal, by Hill's mean: bulk modulus 167 GPa, shear modulus 123 GPa, Young's modulus 296 GPa, Poisson's ratio 0.20."]}, "run_times": {"this_calculation": ["The learned potential PET-OMat, finite-difference Hessian to precondition DFT's relaxation, 2 runs (16 atoms): 12 to 13 s each on 4 vCPUs (Intel Xeon).", "VASP, AM05 relaxation in a fixed cell for the elastic constants, 2 runs (16 atoms, 9×9×9 k-mesh, 3 steps): 8.0 to 9.2 min each on 32 vCPUs (Intel Xeon).", "Together these used 9.2 vCPU-hours."]}}